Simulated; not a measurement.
{"material": "amorphous SiO₂/largely crystalline HfO₂ with an oxide layer of 50% Ca and 50% Sr", "family": "dipole layers between amorphous silica and largely crystalline hafnia", "design": {"dopant": "Sr", "codopant": "Ca", "share": 50}, "added_cations_1e14_per_cm2": {"Ca": 3.63, "Sr": 3.63}, "method": "Learned potentials made this structure. NEP89 quenched the two films, and PET-MAD relaxed them, and then, with every mass set to 25 u, melted the middle of the stack at 5000 K, held it at 3200 K for 4.5 ps, cooled it to 1400 K in 9 ps and then to 100 K, and relaxed it. r²SCAN at 500 eV (PAW, Γ point, dipole correction) then relaxed it for up to 12 steps, towards 0.12 eV/Å. Atoms tagged 0 stayed where the potentials put them, and those tagged 2 moved as one body. The undoped stacks' and crystalline oxides' values were calculated beforehand in the DFT code, with the same PAW files. A threshold shift is the vacuum step of a blank, which is the same stack with a layer of HfO₂, less this stack's.", "check_against_measurements": "This method missed its check: for six elements, differences between mean shifts were 0.32 V off, where 0.25 was allowed and predicting no change gives 0.44. That supports a large change's direction, and not its size. The other quantities are unchecked. No measured shift was compared for Ca. Measured with Sr alone, in other stacks: the most negative of five caps of unknown dose (Kirsch et al., Applied Physics Letters, 2008), whose shifts were 0.25 to 0.6 V in size (Sivasubramani et al., VLSI Symposium 2007).", "limits": "There is no silicon channel, gate metal or fixed charge, and the layer was put at the interface by hand. The potentials have no explicit long-range electrostatics. PET-MAD's energies favour large dipoles more than r²SCAN's do, so it probably exaggerates differences between layers. The slab's free faces can set its gap. The melt's height is fixed by an assumed volume for each oxide, which the added thickness mostly repeats.", "note": "This is one small glass. Its step scatters from glass to glass by 0.6 to 1.2 V, depending on the layer, so only the mean of many is a prediction. A state's shares are as the DFT code divides it among the atoms, and another division would give other shares.", "zero_of_the_shifts": "The blank only adds HfO₂ to HfO₂, which should shift nothing, yet its vacuum step lies 0.26 ± 0.05 V from that of the stack with no layer, for an unknown cause. So the zero of these shifts is unsure by about that much, and those from the blank were mostly more negative than the measured ones.", "threshold_shift_of_all_cells_V": {"mean": -1.178, "standard_error": 0.075, "cells": 127, "mean_from_the_stack_with_no_layer": -0.917}, "r2SCAN": {"vacuum_step_hafnia_less_silica_eV": -2.139, "slab_gap_eV": 2.972, "highest_filled_state_shares": {"O": 0.95, "Si": 0.04, "Hf": 0.0, "Sr": 0.01, "Ca": 0.0}, "lowest_empty_state_shares": {"O": 0.41, "Si": 0.0, "Hf": 0.59, "Sr": 0.0, "Ca": 0.0}, "threshold_shift_V": 0.136, "largest_force_left_eV_per_angstrom": 0.089, "dopants": {"Ca": {"effective_coordination_number": 5.13, "oxygen_bond_angstrom": 2.333, "share_of_its_oxygens_on_Si": 0.44, "share_of_its_oxygens_on_Hf": 0.72}, "Sr": {"effective_coordination_number": 4.69, "oxygen_bond_angstrom": 2.498, "share_of_its_oxygens_on_Si": 0.74, "share_of_its_oxygens_on_Hf": 0.37}}, "Si_O_Si_bridges": 40, "oxygens_on_one_Si": 16, "O_O_bonds": 0}, "structure_from_the_learned_potentials": {"cell_angstrom": [10.5, 10.5, 30.0], "elements": "O O Si O Si Si Si O O O O Si O O O O O O O Si O Si O Si O Si Si O O Si O Si O O O O O Si O O Si O Si Si O O Si O O O O Si Si O O O Si O Si O O O O O O O O Si O Si Si O Hf O O Hf O Hf O O Hf O Hf O O O O O Hf Hf O O Hf O O O O Hf O O Hf O O O O O O O Hf Hf O O O O Hf O Hf O Hf Hf O O Hf Hf Hf O O Hf O O Hf O Hf O O O O Hf O Hf O O O O O O Sr Sr O Ca O O Ca Ca Sr Ca O O Sr O", "tags": "0111000110110110100101010110110110111100010001011111101100011000100111012211111112222121122112112121121111221221212222211222112122222111221121211111111111111111", "positions_angstrom": [[1.367, 3.552, 9.456], [0.908, 4.185, 11.823], [6.745, 4.991, 10.076], [4.102, 4.56, 13.091], [2.68, 0.043, 7.661], [1.785, 3.06, 7.96], [7.221, 2.867, 6.345], [5.683, 1.412, 13.193], [8.962, 8.456, 11.219], [1.906, 1.447, 7.893], [2.229, 0.95, 15.717], [2.831, 8.246, 12.362], [5.672, 4.278, 9.048], [10.47, 1.969, 15.948], [3.722, 8.906, 11.109], [3.459, 10.0, 9.007], [2.939, 5.051, 15.51], [0.466, 3.497, 7.035], [2.461, 7.602, 8.987], [6.569, 4.741, 17.888], [6.526, 1.433, 5.944], [9.622, 4.595, 17.668], [8.234, 2.994, 7.697], [7.906, 9.705, 11.0], [9.153, 5.465, 6.967], [4.727, 5.965, 12.478], [9.981, 1.365, 12.238], [6.089, 9.77, 7.178], [8.896, 0.405, 11.511], [6.057, 2.46, 14.312], [8.081, 5.749, 9.286], [0.068, 8.266, 11.054], [0.513, 1.754, 11.087], [5.876, 3.805, 6.558], [0.375, 0.938, 13.556], [0.14, 6.62, 10.996], [5.739, 5.768, 11.128], [1.595, 2.972, 10.956], [10.291, 7.312, 8.28], [7.688, 7.738, 7.756], [4.943, 3.433, 7.869], [2.0, 3.031, 14.224], [8.811, 6.591, 8.088], [9.366, 3.856, 6.815], [3.839, 0.305, 6.514], [1.238, 8.606, 12.136], [5.399, 0.698, 6.91], [3.067, 2.479, 11.193], [9.023, 5.179, 12.658], [6.956, 3.786, 13.68], [0.227, 4.54, 16.533], [0.125, 5.517, 12.203], [8.106, 3.816, 12.488], [5.242, 8.067, 8.968], [7.446, 3.828, 11.0], [0.821, 6.132, 13.507], [3.756, 8.474, 9.539], [8.5, 3.417, 5.426], [6.584, 8.789, 8.345], [4.636, 3.046, 15.041], [9.864, 5.86, 18.642], [1.533, 9.385, 7.365], [3.312, 3.668, 7.658], [7.314, 9.8, 9.394], [6.568, 9.628, 11.812], [0.505, 9.265, 9.758], [5.182, 1.82, 8.1], [1.113, 1.731, 14.826], [9.062, 2.585, 12.781], [3.376, 3.916, 14.404], [1.046, 8.33, 8.544], [3.287, 8.873, 13.741], [8.391, 9.644, 23.04], [4.893, 0.58, 24.567], [4.719, 9.922, 16.142], [0.818, 6.107, 15.452], [1.877, 9.792, 20.804], [5.617, 8.924, 17.528], [8.447, 9.739, 20.953], [4.05, 7.856, 18.322], [9.827, 2.574, 20.463], [10.138, 5.512, 22.759], [1.386, 4.393, 23.044], [3.141, 0.256, 22.756], [3.139, 5.504, 22.749], [6.707, 5.385, 19.386], [10.141, 0.261, 22.748], [2.169, 2.312, 20.068], [3.445, 5.859, 17.393], [6.64, 6.98, 24.141], [1.388, 0.578, 24.568], [2.72, 6.01, 19.363], [3.176, 7.845, 20.237], [1.386, 3.02, 24.518], [6.326, 3.187, 18.285], [2.074, 7.162, 16.588], [4.885, 3.022, 24.522], [10.281, 6.122, 20.569], [3.138, 2.978, 22.562], [6.476, 0.184, 18.214], [6.568, 3.261, 20.356], [8.387, 5.832, 24.574], [0.96, 7.629, 20.255], [1.027, 4.458, 20.91], [8.579, 6.924, 20.917], [9.832, 9.328, 18.275], [10.139, 8.235, 22.561], [6.639, 8.233, 22.558], [6.607, 7.004, 20.675], [10.14, 6.982, 24.146], [4.89, 5.83, 24.563], [4.824, 4.169, 20.932], [10.141, 2.985, 22.56], [3.21, 3.892, 18.119], [3.14, 6.977, 24.137], [3.14, 8.23, 22.553], [10.141, 1.728, 24.142], [6.641, 0.261, 22.75], [6.64, 1.726, 24.146], [3.354, 0.726, 20.315], [4.672, 6.866, 20.986], [8.391, 0.579, 24.568], [1.39, 9.644, 23.04], [3.14, 1.727, 24.146], [10.313, 9.502, 20.091], [5.312, 1.587, 20.405], [8.389, 8.274, 24.514], [2.981, 4.128, 20.097], [4.889, 8.272, 24.511], [8.392, 3.02, 24.516], [4.889, 4.389, 23.043], [6.64, 5.508, 22.752], [8.39, 4.396, 23.046], [3.309, 6.707, 12.079], [6.867, 8.069, 16.339], [8.463, 4.136, 20.96], [1.392, 8.272, 24.512], [4.891, 9.643, 23.04], [3.306, 0.45, 18.44], [6.668, 10.476, 20.172], [1.392, 5.831, 24.57], [7.959, 1.716, 20.24], [6.635, 2.982, 22.565], [0.019, 0.937, 19.692], [6.787, 1.843, 15.605], [4.768, 9.629, 20.848], [7.408, 6.101, 14.847], [4.833, 0.999, 11.028], [9.61, 6.96, 15.685], [4.834, 1.589, 16.96], [5.583, 6.8, 13.538], [6.725, 8.423, 19.347], [2.62, 9.315, 15.834], [8.722, 7.641, 17.566], [5.705, 9.336, 13.974], [1.512, 1.925, 17.756], [9.756, 3.229, 18.537], [5.464, 5.509, 17.02], [8.525, 1.287, 17.106], [8.05, 4.829, 17.117]]}, "structure_after_r2SCAN": {"cell_angstrom": [10.5, 10.5, 30.0], "elements": "O O Si O Si Si Si O O O O Si O O O O O O O Si O Si O Si O Si Si O O Si O Si O O O O O Si O O Si O Si Si O O Si O O O O Si Si O O O Si O Si O O O O O O O O Si O Si Si O Hf O O Hf O Hf O O Hf O Hf O O O O O Hf Hf O O Hf O O O O Hf O O Hf O O O O O O O Hf Hf O O O O Hf O Hf O Hf Hf O O Hf Hf Hf O O Hf O O Hf O Hf O O O O Hf O Hf O O O O O O Sr Sr O Ca O O Ca Ca Sr Ca O O Sr O", "tags": "0111000110110110100101010110110110111100010001011111101100011000100111012211111112222121122112112121121111221221212222211222112122222111221121211111111111111111", "positions_angstrom": [[1.367, 3.552, 9.456], [0.978, 4.161, 11.806], [6.762, 4.997, 10.051], [4.213, 4.595, 13.025], [2.68, 0.043, 7.661], [1.785, 3.06, 7.96], [7.221, 2.867, 6.345], [5.752, 1.498, 13.119], [8.979, 8.416, 11.205], [1.906, 1.447, 7.893], [2.316, 1.042, 15.669], [2.848, 8.258, 12.362], [5.672, 4.278, 9.048], [10.582, 2.124, 15.873], [3.732, 8.919, 11.108], [3.459, 10.0, 9.007], [3.065, 5.136, 15.421], [0.466, 3.497, 7.035], [2.461, 7.602, 8.987], [6.717, 4.867, 17.732], [6.526, 1.433, 5.944], [9.747, 4.728, 17.536], [8.234, 2.994, 7.697], [7.96, 9.701, 10.975], [9.153, 5.465, 6.967], [4.791, 6.017, 12.43], [10.074, 1.35, 12.189], [6.089, 9.77, 7.178], [9.013, 0.362, 11.466], [6.156, 2.524, 14.245], [8.081, 5.749, 9.286], [0.092, 8.254, 11.04], [0.644, 1.713, 11.069], [5.876, 3.805, 6.558], [0.454, 0.981, 13.535], [0.201, 6.613, 10.932], [5.782, 5.812, 11.085], [1.681, 2.967, 10.93], [10.291, 7.312, 8.28], [7.688, 7.738, 7.756], [4.943, 3.433, 7.869], [2.127, 3.082, 14.144], [8.811, 6.591, 8.088], [9.366, 3.856, 6.815], [3.839, 0.305, 6.514], [1.252, 8.604, 12.126], [5.399, 0.698, 6.91], [3.177, 2.538, 11.124], [9.109, 5.175, 12.579], [7.068, 3.838, 13.637], [0.393, 4.679, 16.441], [0.211, 5.508, 12.132], [8.182, 3.819, 12.42], [5.242, 8.067, 8.968], [7.467, 3.828, 10.963], [0.914, 6.149, 13.412], [3.756, 8.474, 9.539], [8.5, 3.417, 5.426], [6.584, 8.789, 8.345], [4.751, 3.12, 14.993], [9.952, 5.999, 18.515], [1.533, 9.385, 7.365], [3.312, 3.668, 7.658], [7.314, 9.8, 9.394], [6.644, 9.668, 11.818], [0.505, 9.265, 9.758], [5.182, 1.82, 8.1], [1.214, 1.815, 14.761], [9.123, 2.57, 12.675], [3.49, 3.973, 14.34], [1.046, 8.33, 8.544], [3.29, 8.875, 13.753], [8.548, 9.779, 22.906], [5.05, 0.715, 24.433], [4.837, 10.038, 16.088], [0.967, 6.228, 15.349], [2.029, 9.924, 20.685], [5.795, 9.027, 17.414], [8.608, 9.878, 20.821], [4.21, 7.975, 18.192], [9.98, 2.721, 20.334], [10.296, 5.647, 22.624], [1.544, 4.528, 22.91], [3.298, 0.391, 22.621], [3.297, 5.638, 22.615], [6.878, 5.517, 19.226], [10.298, 0.396, 22.613], [2.342, 2.461, 19.961], [3.589, 5.983, 17.285], [6.798, 7.114, 24.006], [1.546, 0.713, 24.434], [2.875, 6.152, 19.266], [3.338, 7.989, 20.11], [1.544, 3.155, 24.384], [6.474, 3.315, 18.138], [2.195, 7.269, 16.526], [5.043, 3.157, 24.388], [10.418, 6.252, 20.428], [3.296, 3.113, 22.428], [6.618, 0.299, 18.099], [6.719, 3.383, 20.206], [8.545, 5.967, 24.44], [1.075, 7.775, 20.085], [1.175, 4.601, 20.774], [8.729, 7.05, 20.838], [9.939, 9.507, 18.149], [10.297, 8.37, 22.427], [6.797, 8.368, 22.423], [6.767, 7.102, 20.549], [10.298, 7.117, 24.012], [5.048, 5.965, 24.429], [4.998, 4.319, 20.8], [10.298, 3.12, 22.426], [3.38, 4.023, 18.022], [3.298, 7.112, 24.003], [3.298, 8.364, 22.419], [10.299, 1.863, 24.008], [6.799, 0.396, 22.616], [6.798, 1.861, 24.011], [3.502, 0.864, 20.199], [4.831, 7.018, 20.868], [8.549, 0.713, 24.434], [1.547, 9.778, 22.905], [3.298, 1.862, 24.012], [10.463, 9.648, 19.952], [5.469, 1.717, 20.26], [8.547, 8.409, 24.379], [3.144, 4.278, 19.986], [5.047, 8.406, 24.377], [8.55, 3.155, 24.381], [5.047, 4.524, 22.909], [6.798, 5.643, 22.618], [8.548, 4.53, 22.911], [3.348, 6.728, 12.069], [7.028, 8.205, 16.189], [8.612, 4.278, 20.833], [1.55, 8.407, 24.378], [5.049, 9.778, 22.905], [3.413, 0.556, 18.341], [6.824, 10.604, 20.051], [1.55, 5.966, 24.435], [8.11, 1.849, 20.098], [6.792, 3.116, 22.43], [0.186, 1.086, 19.594], [6.902, 1.889, 15.518], [4.917, 9.771, 20.728], [7.59, 6.231, 14.645], [4.889, 0.997, 10.982], [9.767, 7.089, 15.56], [4.982, 1.699, 16.897], [5.65, 6.871, 13.473], [6.879, 8.542, 19.242], [2.734, 9.426, 15.87], [8.88, 7.795, 17.406], [5.724, 9.406, 13.917], [1.653, 2.098, 17.655], [9.886, 3.374, 18.42], [5.602, 5.644, 16.89], [8.653, 1.383, 17.012], [8.19, 4.939, 16.948]]}, "run_times": ["melt and quench of 2 cells with the learned potential PET-MAD, 64 runs (160 atoms): 1,929 to 5,325 s each on 4 vCPUs (AMD EPYC, Intel Xeon).", "r²SCAN relaxation, 127 runs (160 atoms): 106 to 887 s each on 16 vCPUs (AMD EPYC, Intel Xeon).", "HSE06 single point, 4 runs (160 atoms): 398 to 723 s each on 16 vCPUs (AMD EPYC, Intel Xeon)."]}